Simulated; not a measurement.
{"formula": "BiSnF7", "space_group": "P2_1/c", "property": "elastic stiffness", "method": {"name": "r²SCAN, from the stresses under strains of about 1% with the atoms relaxed, at 0 K", "program": "dft", "known_error": "In our tests of r²SCAN on semiconductors and insulators without moments, the bulk modulus was typically 6% from the measured one (167 crystals), and the shear modulus 4%, mostly too high (57)."}, "notes": ["The constants are the independent ones, in Voigt's notation, with x along a and y in the plane of a and b.", "The first three moduli are a polycrystal's, as Hill's means of Reuss's and Voigt's bounds, and they give the sound speeds and the Debye temperature. The hydrostatic bulk modulus is a single crystal's, in the limit of zero pressure. The minimum conductivity is Cahill's estimate of what vibrations alone would carry in the same solid fully disordered, at high temperature, and isn't the crystal's.", "An elastically stable crystal can still have unstable vibrations.", "The values leave out spin–orbit coupling.", "The remaining notes are on the crystal's structure and ground state.", "Without spin–orbit coupling, the gap in r²SCAN of a compound of Pb, Bi or Po can be far wider than the real one, as it is in PbTe and Bi₂Te₃.", "With spin–orbit coupling a gap in r²SCAN is usually too narrow, so it needn't be nearer the real one than the gap without."], "caution": "Some of these results are doubtful; see the notes after them.", "structure": {"cell": {"a": 9.154, "b": 5.619, "c": 12.293, "beta": 118.03}, "sites": [["Bi", "4e", 0.1849, 0.24, 0.2628], ["Sn", "4e", 0.2719, 0.7429, 0.0413], ["F", "4e", 0.0273, 0.7424, 0.9449], ["F", "4e", 0.0329, 0.5982, 0.7303], ["F", "4e", 0.2517, 0.5571, 0.1703], ["F", "4e", 0.2696, 0.0305, 0.1321], ["F", "4e", 0.2725, 0.0578, 0.457], ["F", "4e", 0.2887, 0.5628, 0.4143], ["F", "4e", 0.4867, 0.2222, 0.3636]], "relaxed_in": "r²SCAN", "starting_structure": "a guess, made by putting other elements into another crystal's structure, and relaxing or resizing it with learned potentials"}, "values": {"bulk_modulus_GPa": 42.6, "shear_modulus_GPa": 26.6, "young_modulus_GPa": 66.0, "poisson_ratio": 0.24, "elastically_stable": true, "elastic_constants_GPa": {"C11": 76.9, "C12": 21.8, "C13": 37.8, "C22": 51.4, "C23": 34.8, "C33": 87.0, "C44": 50.1, "C55": 39.0, "C66": 29.9, "C15": 17.1, "C25": -13.0, "C35": -0.1, "C46": -19.6}, "density_g_per_cm3": 5.48, "hydrostatic_bulk_modulus_GPa": 40.3, "bulk_modulus_bounds_GPa": [40.3, 44.9], "shear_modulus_bounds_GPa": [21.3, 31.9], "universal_anisotropy_index": 2.6, "bulk_over_shear_modulus": 1.6, "young_moduli_along_x_y_z_GPa": [48.3, 30.3, 55.6], "linear_compressibilities_along_x_y_z_per_TPa": [7.06, 15.5, 2.24], "longitudinal_sound_speed_km_per_s": 3.77, "transverse_sound_speed_km_per_s": 2.2, "mean_sound_speed_km_per_s": 2.44, "debye_temperature_K": 292, "minimum_lattice_thermal_conductivity_W_per_m_K": 0.73}, "ground_state": {"method": "r²SCAN", "program": "dft", "energy_above_hull_meV_per_atom": 0, "magnetic_order": "none"}, "notes_on_the_results": {"notes": ["The crystal is so anisotropic that its polycrystal's shear modulus, and what follows from that, is only a rough guide.", "The remaining notes are on the crystal's structure and ground state.", "The ground state's band edges weren't searched for again with spin–orbit coupling, so its gap with that may be too wide."]}, "run_times": {"this_property": ["r²SCAN relaxation in a fixed cell for the elastic constants, 9 runs (36 atoms, 36 k-points): from 25 s (6 steps) to 2.0 min (7 steps) on 16 vCPUs, summing to 9.9 min."]}}